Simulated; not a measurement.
{"formula": "Mg3CdI8", "space_group": "R-3m", "property": "orbital make-up of the electronic states", "method": {"name": "r²SCAN+rVV10, with Löwdin's projections of the states", "program": "our DFT code", "known_error": "In our tests on 61 crystals, our DFT code and VASP agreed within 0.05 eV on a centre and 1 point on a share nine times in ten, but another choice of orbitals often changes a share by 10 to 60% of itself, and typically moves a centre by 0.1 eV, or by 0.3 for an early metal's d and 0.7 for a metal's p."}, "notes": ["Our DFT code projects the states on free atoms' orbitals, made orthogonal by Löwdin's method, and our own script averages over energy, so counts and shares are approximate.", "A shell's centre is the mean energy of the middle 80% of its filled states, over all its element's atoms, and its marks are the means around their 10% and 90% points. Its count includes its share of the bonds, so a formally empty shell has one too.", "In our tests against measurement (in arXiv:1505.05245 and arXiv:2007.11150), r²SCAN put the d states of Zn and Cd 1.6 to 3.2 eV too high.", "Energies are from the valence-band top, and states are counted down to −17 eV. A shell may have gaps between its marks, so its centre is a mean and needn't be a level. Weight in a distant band can pull a mark far out, and the centre too.", "The shares of the highest filled and the lowest empty state are means over any states that are degenerate with them. Those within 0.3 eV can differ, since a flatter band nearby can outweigh that state.", "These states are calculated without spin–orbit coupling, which would split I 5p.", "The remaining notes are on the crystal's structure and ground state.", "The gap of a halide in r²SCAN+rVV10 is typically 25 to 35% too narrow, by our tests.", "With spin–orbit coupling a gap in r²SCAN+rVV10 is usually too narrow, so it needn't be nearer the real one than the gap without."], "caution": "Some of these results are doubtful; see the notes after them.", "structure": {"cell": {"a": 8.361, "c": 20.726}, "sites": [["Mg", "9d", 0.5, 0, 0.5], ["Cd", "3b", 0, 0, 0.5], ["I", "6c", 0, 0, 0.2471], ["I", "18h", 0.1637, 0.8363, 0.0853]], "relaxed_in": "r²SCAN+rVV10", "starting_structure": "a calculated one from the Alexandria database"}, "values": {"filled_shells": {"Cd 4d": {"electrons_per_atom": 10.0, "centre_eV": -7.64, "lower_mark_eV": -7.7, "upper_mark_eV": -7.6}, "I 5p": {"electrons_per_atom": 5.6, "centre_eV": -1.48, "lower_mark_eV": -3.1, "upper_mark_eV": -0.3}}, "shares_within_0.3_eV_of_the_valence_band_top_percent": {"I 5p": 98, "Cd 4d": 1, "the rest": 1}, "shares_within_0.3_eV_of_the_conduction_band_bottom_percent": {"I 5p": 29, "the rest": 71}, "shares_of_the_highest_filled_state_percent": {"I 5p": 99, "Cd 4d": 1, "the rest": 1}, "shares_of_the_lowest_empty_state_percent": {"I 5p": 27, "the rest": 73}}, "ground_state": {"method": "r²SCAN+rVV10", "program": "our DFT code", "energy_above_hull_meV_per_atom": 3, "magnetic_order": "none"}, "notes_on_the_results": {"notes": ["The rest of the states lies in shells that aren't named, such as most elements' outer s, or in no orbital, as between the atoms. At the conduction-band bottom it is so large that the named shells are a poor description. Most metals' empty p shells aren't projected on, so their neighbours' counts and shares take in part of that weight."]}, "run_times": {"this_property": ["Our DFT code, r²SCAN+rVV10 single point with density of states (12 atoms, 4×4×4 k-mesh, 8×8×8 k-mesh for the density of states): 31 s on 16 vCPUs (Intel Xeon)."]}}